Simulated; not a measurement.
{"formula": "LiSr4B3N6", "space_group": "Im-3m", "property": "surface energy and band edges", "of": {"face": "(3 2 1)", "terminations": ["N, with N at 0.64 Å, LiSr2B at 0.72 Å and N at 1.35 Å beneath it as cut", "N, with N at 0.72 Å and Sr2B2 at 1.08 Å beneath it as cut"]}, "method": {"name": "r²SCAN on a slab", "program": "dft"}, "notes": ["The cut isn't flat, but goes round some atoms.", "The cut breaks 17.4 Sr–N (2.68 Å) and 5.8 Li–N (2.38 Å) bonds per nm², for the two new faces together.", "The slab's two sides differ, so its energy and stress are their means, and any pair of numbers is in the order of the terminations.", "The slab is bare and stoichiometric. A learned potential (PET-OMat) chose its cut.", "The remaining notes are on the crystal's structure and ground state.", "The gap in r²SCAN is typically 20 to 30% too narrow, by our tests."], "caution": "Some of these results are doubtful; see the notes after them.", "values": {"mean_surface_energy_J_per_m2": null, "ionisation_energy_eV": null, "electron_affinity_eV": null}, "structure": {"cell": {"a": 7.445}, "sites": [["Li", "2a", 0, 0, 0], ["Sr", "8c", 0.25, 0.25, 0.25], ["B", "6b", 0, 0.5, 0.5], ["N", "12e", 0.3198, 0, 0]], "relaxed_in": "r²SCAN", "starting_structure": "a measured one from the Crystallography Open Database", "slab": {"atoms": 126, "thickness_A": 17.9, "surface_cell": {"a": 6.45, "b": 16.23, "gamma": 97.6}}}, "ground_state": {"method": "r²SCAN", "program": "dft", "energy_above_hull_meV_per_atom": 0, "magnetic_order": "none"}, "notes_on_the_results": {"notes": ["As cut, the slab has an electric field inside, from a polar cut or from charge that passes between its sides, and it wasn't relaxed. Another termination of this face needn't have one. Such a field tilts a slab's levels, and makes its energy depend on its thickness. So its figures are unreliable, and none is given as a value."], "on_the_method": {"known_error": "None applies, since it gives no value."}}, "run_times": {"this_property": ["The learned potential PET-OMat, first guess at the structure, which DFT may not use (14 atoms): 16 s on 4 vCPUs (AMD EPYC).", "The learned potential PET-OMat, screening and relaxations of candidate slabs, 4 runs (at most 128 atoms): from 1.8 min (1 face) to 5.4 min (7 faces) on 16 vCPUs (AMD EPYC), summing to 13 min.", "r²SCAN relaxation in a fixed cell, 4 runs (cell with vacuum, 6 steps): from 17 s (42 atoms, 9 k-points) to 54 s (84 atoms, 6 k-points) on 16 vCPUs, summing to 2.2 min.", "r²SCAN single point, 9 runs: from 15 s (56 atoms, 4 k-points, cell with vacuum) to 7.2 min (126 atoms, 36 k-points, cell with vacuum) on 16 vCPUs (AMD EPYC), summing to 13 min.", "r²SCAN single point, 7 runs: from 9 s (14 atoms, 64 k-points) to 75 s (14 atoms, 1,053 k-points) on 4 vCPUs (AMD EPYC), summing to 3.0 min.", "r²SCAN single point with band energies, 2 runs (cell with vacuum): 38 s (70 atoms, 9 k-points, bands at 10 k-points) and 84 s (84 atoms, 8 k-points, bands at 14 k-points) on 16 vCPUs (AMD EPYC).", "r²SCAN single point with band energies, 2 runs (14 atoms, bands at 1 k-point): 7 s (4×4×4 k-mesh) and 8 s (32 k-points) on 4 vCPUs (AMD EPYC).", "HSE06 single point with band energies (14 atoms, 4×4×4 k-mesh, bands at 1 k-point): 18 s on 16 vCPUs (AMD EPYC).", "HSE06 single point, 2 runs (4 k-points, cell with vacuum): 31 s (42 atoms) and 62 s (56 atoms) on 16 vCPUs (AMD EPYC).", "Together these used 8.7 vCPU-hours.", "These runs were for 4 cuts of its faces together."]}}